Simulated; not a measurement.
{"formula": "InGa2Br8", "space_group": "C2/m", "property": "refractive index and optical absorption", "method": {"name": "r²SCAN+rVV10 by independent particles, moved to HSE06's gap, without excitons, local fields, phonons or spin–orbit coupling", "program": "dft", "known_error": "We have no test on magnets, and in our tests on 54 other crystals with direct gaps over 1.2 eV, it missed the refractive index measured below the gap by 3% on average."}, "notes": ["In a magnet one shift for all transitions is crude, and those within an ion's own shell, which colour many such crystals, are missing. Local fields would lower the index and the absorption most for light polarised perpendicular to its chains.", "Spin–orbit coupling, which is left out, may change the gap and this spectrum.", "The onsets share the error of HSE06's gap. We have no test on such magnets, and in our tests on 44 magnetic insulators of 3d metals HSE06 missed the measured gap by 0.7 eV on average.", "The remaining notes are on the crystal's structure and ground state.", "r²SCAN+rVV10 can choose the wrong magnetic order, or give one to a crystal that really has none."], "caution": "The crystal's structure or ground state is in some doubt; see the notes after the results.", "values": {"refractive_index_at_long_wavelengths": 2.22, "electronic_permittivity": 4.91, "refractive_index_at_589_nm": 2.02, "refractive_index_at_589_nm_by_polarisation": {"along b": 1.94, "at 17° from a": 1.97, "at 22° from c": 2.14}, "birefringence_at_long_wavelengths": 0.389, "birefringence_at_589_nm": 0.197, "abbe_number": null, "onset_of_direct_absorption_at_1_per_μm_eV": 0.97, "onset_above_band_gap_eV": 0.08, "onset_of_direct_absorption_at_10_per_μm_eV": 0.97, "direct_absorption_at_589_nm_per_μm": 0, "efficiency_of_an_ideal_solar_cell_0.5_μm_thick_by_direct_absorption_percent": 9.2}, "structure": {"cell": {"a": 13.647, "b": 8.066, "c": 6.537, "beta": 95.54}, "sites": [["In", "2a", 0, 0, 0], ["Ga", "4i", 0.1862, 0, 0.6329], ["Br", "4i", 0.1817, 0, 0.271], ["Br", "4i", 0.348, 0, 0.7641], ["Br", "8j", 0.0967, 0.2304, 0.7415]], "relaxed_in": "r²SCAN+rVV10", "starting_structure": "a calculated one from the Alexandria database"}, "ground_state": {"method": "r²SCAN+rVV10", "program": "dft", "energy_above_hull_meV_per_atom": 62, "magnetic_order": "antiferromagnetic"}, "notes_on_the_results": {"notes": ["Every transition is moved up by 0.48 eV, which makes the least direct gap 0.97 eV, as in HSE06. The band gap in HSE06 is 0.89 eV, and without phonons nothing is absorbed between the two.", "The transition across r²SCAN+rVV10's least direct gap is weak: its Kane energy 2|p|²/m is 0.21 eV, as a mean over polarisations. No transition at that point up to 3.0 eV higher has a mean Kane energy of 1 eV. But absorption is strong just above that gap, so the transition across the least direct gap doesn't describe the edge.", "Up to 8 eV, the mean ε₂, smoothed by 0.1 eV, has peaks of 1.3 at 3.1 eV, 2.7 at 5.0 eV and 5.2 at 7.6 eV.", "The mean index rises by 0.1510 from 656 to 486 nm, for an Abbe number of 6.8, which doesn't count, since the crystal absorbs at or near those wavelengths.", "Sunlight (AM1.5G) offers 52.1 mA/cm² above the band gap of 0.89 eV, of which a film 500 nm thick on a mirror, with no reflection at its front, absorbs 17.5 by direct transitions. With only the radiative loss of a perfect absorber with that gap, a film's efficiency would be 9.2%.", "The remaining notes are on the crystal's structure and ground state.", "The crystal's relaxation moved far from the starting structure.", "In r²SCAN+rVV10, a gap as narrow as this crystal's is often half the real one, or less."]}, "run_times": {"this_property": ["HSE06 single point with band energies (22 atoms, 16 k-points, bands at 4 k-points, spin-polarised): 70 s on 32 vCPUs (Intel Xeon).", "r²SCAN+rVV10 single point with independent-particle optics (22 atoms, 120 k-points, 219 bands, k·p interpolation between the k-points, spin-polarised): 3.3 min on 16 vCPUs (Intel Xeon).", "r²SCAN+rVV10 single point with independent-particle optics (22 atoms, 120 k-points, 1 k-point for the optics, 29 empty bands, spin-polarised): 2.3 min on 16 vCPUs (Intel Xeon).", "Together these used 2.1 vCPU-hours."]}}